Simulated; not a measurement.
{"formula": "K4Be3O5", "space_group": "C2/c", "property": "Bader charges", "method": {"name": "r²SCAN, with Bader's analysis of the density", "program": "our DFT code", "known_error": "In our tests on over 100 crystals, our DFT code's and VASP's mean charges of an element differed by 0.01 e in the median, and by about 0.3 e at most, in perchlorates, where our DFT code's match a calculation with all the electrons."}, "notes": ["A Bader charge is not an oxidation state: in a salt it's usually smaller, and in an alloy it also counts how the atoms share the space.", "Our own script averages the atoms' charges, and gives any maximum of the density on a bond between two like atoms of a non-metal or metalloid to those atoms.", "The remaining notes are on the crystal's structure and ground state.", "The gap in r²SCAN is typically 20 to 30% too narrow, by our tests."], "structure": {"cell": {"a": 10.28, "b": 7.214, "c": 10.733, "beta": 118.1}, "sites": [["K", "8f", 0.1659, 0.107, 0.0937], ["K", "8f", 0.1726, 0.4203, 0.5767], ["Be", "4e", 0, 0.2314, 0.25], ["Be", "4e", 0, 0.5197, 0.25], ["Be", "4e", 0, 0.8096, 0.25], ["O", "4e", 0, 0.021, 0.25], ["O", "8f", 0.052, 0.324, 0.8783], ["O", "8f", 0.1274, 0.3609, 0.2672]], "relaxed_in": "r²SCAN", "starting_structure": "a calculated one from the Materials Project"}, "values": {"mean_charges_e": {"K": 0.83, "Be": 1.73, "O": -1.7}, "mean_basin_volumes_Å3": {"K": 19.3, "Be": 1.6, "O": 18.7}}, "ground_state": {"method": "r²SCAN", "program": "our DFT code", "energy_above_hull_meV_per_atom": 0, "magnetic_order": "none"}, "run_times": {"this_property": ["Our DFT code, r²SCAN single point with Bader charges (24 atoms, 120 k-points): 11 s on 16 vCPUs (AMD EPYC)."]}}